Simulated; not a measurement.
{"formula": "La2AuGaTe5", "space_group": "Cmc2_1", "property": "refractive index and optical absorption", "method": {"name": "r²SCAN+rVV10 by independent particles, moved to HSE06's gap, without excitons, local fields, phonons or spin–orbit coupling", "program": "dft", "known_error": "In our test on PbTe, whose gap spin–orbit coupling nearly closes, this method falsely made it a solar cell of 28% efficiency."}, "notes": ["If p, d or f levels of Au and Te form a band edge, spin–orbit coupling mixes them, which can brighten a weak or forbidden transition, though not one that parity forbids, and can shrink the spread between polarisations. r²SCAN+rVV10 misplaces the f levels of La, so the transitions from or to them are unreliable.", "The remaining notes are on the crystal's structure and ground state.", "The ground state's band edges weren't searched for again with spin–orbit coupling, so its gap with that may be too wide. The ground state's two gaps alone don't show whether spin–orbit coupling has inverted the bands.", "Without spin–orbit coupling, a narrow gap in r²SCAN+rVV10 of a compound of Sb, Te, Hg or Tl can be too wide as well as too narrow.", "With spin–orbit coupling a gap in r²SCAN+rVV10 is usually too narrow, unless the bands are inverted, so it needn't be nearer the real one than the gap without."], "caution": "Some of these results are doubtful; see the notes after them.", "values": {"refractive_index_at_long_wavelengths": 3.67, "electronic_permittivity": 13.5, "refractive_index_at_589_nm": 4.03, "refractive_index_at_589_nm_by_polarisation": {"along a": 3.96, "along b": 4.14, "along c": 3.99}, "birefringence_at_long_wavelengths": 0.183, "birefringence_at_589_nm": 0.171, "abbe_number": null, "onset_of_direct_absorption_at_1_per_μm_eV": 0.55, "onset_above_band_gap_eV": 0.1, "onset_of_direct_absorption_at_10_per_μm_eV": 1.67, "direct_absorption_at_589_nm_per_μm": 23, "efficiency_of_an_ideal_solar_cell_0.5_μm_thick_by_direct_absorption_percent": 11.3}, "structure": {"cell": {"a": 4.426, "b": 19.579, "c": 12.845}, "sites": [["La", "4a", 0, 0.114, 0], ["La", "4a", 0, 0.1289, 0.3815], ["Au", "4a", 0, 0.2633, 0.5604], ["Ga", "4a", 0, 0.4201, 0.2217], ["Te", "4a", 0, 0.0428, 0.616], ["Te", "4a", 0, 0.3102, 0.0372], ["Te", "4a", 0, 0.3103, 0.3393], ["Te", "4a", 0, 0.3696, 0.689], ["Te", "4a", 0, 0.4986, 0.3962]], "relaxed_in": "r²SCAN+rVV10", "starting_structure": "a calculated one from the Alexandria database"}, "ground_state": {"method": "r²SCAN+rVV10", "program": "dft", "energy_above_hull_meV_per_atom": 74, "magnetic_order": "none"}, "notes_on_the_results": {"notes": ["Spin–orbit coupling takes much of HSE06's gap, so this spectrum, which lacks it, may be far from the real one.", "Every transition is moved up by 0.23 eV, which makes the least direct gap 0.47 eV, as in HSE06. That is also its band gap, to within 0.02 eV.", "The transition across r²SCAN+rVV10's least direct gap, at Γ, is weak: its Kane energy 2|p|²/m is 0.68 eV, as a mean over polarisations (0.00 along a, 2.0 along b and 0.00 along c). The first transition at that point whose mean Kane energy is 1 eV or more lies 1.35 eV higher.", "Some polarisation reaches 1 per μm at 0.48 eV, and at 1.19 eV all of them do, a spread of 0.71 eV. By axis, it is first reached at 1.19 eV along a, 0.48 eV along b and 0.64 eV along c.", "Up to 7 eV, the mean ε₂, smoothed by 0.1 eV, has a peak of 14 at 3.9 eV.", "Light of 589 nm lies above the direct gap, so the index there is the real part of a complex one, which we haven't tested and which can change fast with the wavelength. The mean index doesn't rise from 656 nm to 486, where it is 4.00 and 3.92, so it has no Abbe number.", "Sunlight (AM1.5G) offers 66.8 mA/cm² above the band gap of 0.45 eV, of which a film 500 nm thick on a mirror, with no reflection at its front, absorbs 62.3. With only the radiative loss of a perfect absorber with that gap, a film's efficiency would be 11.3%.", "Spin–orbit coupling, which is left out, narrows the least direct gap by 0.21 eV, and may move the onsets by as much. A solar cell's efficiency could be far from this one.", "Spin–orbit coupling may invert these bands, which would make this spectrum's edge false.", "The onsets share the error of HSE06's gap. In our tests on 27 semiconductors to which it gave under 1 eV, HSE06 missed the measured gap by 0.2 eV on average."]}, "run_times": {"this_property": ["HSE06 single point with band energies, 2 runs (18 atoms, 24 k-points): 34 s (bands at 3 k-points) and 48 s (bands at 4 k-points) on 32 vCPUs (AMD EPYC).", "r²SCAN+rVV10 single point with independent-particle optics (18 atoms, 81 k-points, 279 bands, k·p interpolation between the k-points): 97 s on 16 vCPUs (AMD EPYC).", "r²SCAN+rVV10 single point with independent-particle optics (18 atoms, 81 k-points, 1 k-point for the optics, 72 empty bands): 50 s on 16 vCPUs (AMD EPYC).", "Together these used 83 vCPU-minutes."]}}